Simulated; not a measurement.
{"formula": "KTl2PuF6", "space_group": "P-1", "property": "magnetic ground state among collinear orders", "method": {"name": "r²SCAN+U (U = 1 eV on Pu)", "program": "dft", "known_error": "Our tests don't give its error for the magnetic order of a compound of Np or Pu, and it can choose the wrong order, or give one to a crystal that really has none."}, "notes": ["The moments are spins alone, and a site's is that within a sphere whose radius is about 0.4 of its atom's shortest bond.", "The values with spin–orbit coupling rest on a further run, with no atom moved and the spins started along c. All the others leave it out. A small change in an actinide's spin doesn't show that the coupling matters little.", "The moments on plutonium are the spins alone, without the orbital moment, which opposes the spin and is usually as large or larger. The real moments on plutonium, and their order, may be quite different, or they may vanish. With five 5f electrons plutonium's real moment is about 1 μB at most, and with six it is zero, so a larger spin here doesn't mean a larger real moment.", "The ground state's two gaps alone don't show whether spin–orbit coupling has inverted the bands.", "With spin–orbit coupling a gap in r²SCAN+U is usually too narrow, unless the bands are inverted, so it needn't be nearer the real one than the gap without."], "caution": "Some of these results are doubtful; see the notes after them.", "structure": {"cell": {"a": 6.452, "b": 6.582, "c": 6.627, "alpha": 61.99, "beta": 61.13, "gamma": 61.38}, "sites": [["K", "1a", 0, 0, 0], ["Tl", "2i", 0.2625, 0.2763, 0.2162], ["Pu", "1h", 0.5, 0.5, 0.5], ["F", "2i", 0.1834, 0.3538, 0.804], ["F", "2i", 0.2921, 0.8317, 0.6284], ["F", "2i", 0.3394, 0.6566, 0.1898]], "relaxed_in": "r²SCAN+U (U = 1 eV on Pu)", "starting_structure": "a calculated one from the Alexandria database"}, "values": {"magnetic_order": "ferromagnetic", "kind_of_order_is_decided_in_this_method": false, "net_moment_μB_per_formula_unit": 5.0, "magnetisation_T": 0.28, "site_moments_μB": {"Pu": 4.36}, "with_spin_orbit": {"sizes_of_spin_moments_μB": {"Pu": 4.21}, "net_spin_moment_μB_per_formula_unit": 4.86}, "without_it_on_the_same_k_points": {"sizes_of_spin_moments_μB": {"Pu": 4.36}, "net_spin_moment_μB_per_formula_unit": 5.0}, "list_of_orders": [{"order": "spins opposed in none of the Pu–Pu pairs at 6.45 Å, all at 6.58 Å and none at 6.63 Å", "energy_meV_per_magnetic_atom": -0.1}, {"order": "spins opposed in all of the Pu–Pu pairs at 6.45 Å, none at 6.58 Å and all at 6.63 Å", "energy_meV_per_magnetic_atom": -0.1}, {"order": "spins opposed in all of the Pu–Pu pairs at 6.45 Å, all at 6.58 Å and none at 6.63 Å", "energy_meV_per_magnetic_atom": 0.0}, {"order": "spins opposed in all of the Pu–Pu pairs at 6.45 Å, none at 6.58 Å and none at 6.63 Å", "energy_meV_per_magnetic_atom": 0.0}, {"order": "parallel spins", "energy_meV_per_magnetic_atom": 0}]}, "ground_state": {"method": "r²SCAN+U", "program": "dft", "energy_above_hull_meV_per_atom": 75}, "notes_on_the_results": {"notes": ["By their coarse meshes of k-points, the list's energies can be several meV off.", "The lowest orders that were compared lie within 1 meV per magnetic atom of each other, so in this method the crystal would order only below about 10 K, if at all, unless other pairs of spins couple more strongly.", "The crystal's relaxation began in space group C2/m with 10 atoms in the primitive cell, and didn't keep that symmetry.", "The magnetic order is undecided, since the lowest states are too close to rank with confidence. One of them has opposed spins and no net moment, and the values are for another.", "This is the lowest state found from eight collinear starts. The list's distances and energies, per Pu, are from rougher runs with fewer k-points, on the structure relaxed from parallel spins. With the full k-points, and relaxed only where that promised a gain, the best other state lies within 0.1 meV per Pu of it. The gap depends on the order: in r²SCAN+U and on the same k-points, another state, with opposed spins and no net moment, has a gap that is 0.05 eV wider. The list leaves out further states, from 0.0 up.", "The electrons with a U may settle in several states, and this is the lowest that a search found in this cell. The orbitals with a U have less symmetry than the starting structure, and the atoms were free to follow. An order of f orbitals can distort a crystal far more here than it really does."]}}